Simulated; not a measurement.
{"formula": "FeTiTe2", "space_group": "Pmna", "property": "electric field gradients and quadrupole couplings", "method": {"name": "r²SCAN+rVV10", "program": "dft", "known_error": "In our tests on 74 crystals, none a known magnet or with a U, 83 quadrupole couplings lay typically 10% from the measured ones, but small ones can be far off, and in four salts with nearly degenerate d orbitals Fe's Mössbauer splittings were mostly 1.6 to 3 times too large."}, "notes": ["The gradients are for atoms at rest. Vzz is the tensor's principal value of largest size. A coupling is the size of eQVzz/h, for the isotope's tabulated quadrupole moment Q (Stone, IAEA, INDC(NDS)-0833, 2021). A site's number counts its element's sites in the structure's order.", "Spin–orbit coupling is left out, which can move the gradients at and beside Te. In our tests it moved some heavy elements' by next to nothing, and Bi's in Bi₂Se₃ by over half.", "The gradients are those of the magnetic state, whose order, uneven filling of the orbitals or slight distortion can give a site a gradient or an asymmetry that the structure's symmetry forbids. Where it makes a site's atoms differ, the largest is given. An NQR line leaves out the hyperfine field of that order, which would split it.", "The remaining notes are on the crystal's structure and ground state.", "r²SCAN+rVV10 can give a metal moments that are too large, or that the real one lacks, and can choose the wrong order.", "r²SCAN puts the magnetic metals Cr, Fe and Co too low in energy beside many of their compounds, so this crystal's energy above the hull may be too high."], "caution": "Some of these results are doubtful; see the notes after them.", "values": {"sites": {"Fe": {"Vzz_1e21_V_per_m2": 8.15, "asymmetry": 0.25}, "Ti": {"Vzz_1e21_V_per_m2": 5.11, "asymmetry": 0.22, "Vzz_axis": "at 89° to its shortest bond (to Fe)", "isotope": "49Ti", "quadrupole_coupling_size_MHz": 30.5, "highest_NQR_line_MHz": 6.51}, "Te1": {"Vzz_1e21_V_per_m2": -6.55, "asymmetry": 0.59}, "Te2": {"Vzz_1e21_V_per_m2": -13.0, "asymmetry": 0.96}}}, "structure": {"cell": {"a": 8.177, "b": 7.254, "c": 6.506}, "sites": [["Fe", "4h", 0, 0.1238, 0.1255], ["Ti", "4e", 0.2854, 0, 0], ["Te", "4g", 0.25, 0.3147, 0.25], ["Te", "4h", 0, 0.2152, 0.7355]], "relaxed_in": "r²SCAN+rVV10", "starting_structure": "a calculated one from the Alexandria database"}, "ground_state": {"method": "r²SCAN+rVV10", "program": "dft", "energy_above_hull_meV_per_atom": 104, "magnetic_order": "antiferromagnetic", "kind_of_order_is_decided_in_this_method": false}, "notes_on_the_results": {"notes": ["At Fe, Te1 and Te2, a coarser mesh of k-points may change the gradient by up to a quarter, or by 0.04 × 10²¹ V/m² where it is small.", "Where the asymmetry is near 1, Vzz's sign and axis say little.", "The remaining notes are on the crystal's structure and ground state.", "The magnetic order is undecided, since the lowest states are too close to rank with confidence."]}, "run_times": {"this_property": ["r²SCAN+rVV10 single point with electric field gradients, 2 runs (32 atoms, spin-polarised): 2.4 min (105 k-points) and 3.2 min (140 k-points) on 16 vCPUs (Intel Xeon)."]}}